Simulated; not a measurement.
{"formula": "YAu", "space_group": "Pm-3m", "property": "relaxed structure and ground state", "method": {"name": "vdW-DF2", "program": "VASP 6.6.1", "in_general": "The crystal is relaxed with density functional theory in VASP, a plane-wave PAW code, using vdW-DF2, a nonlocal van der Waals functional, with spin. DFT starts from a learned potential's guess (PET-MAD or PET-OMat) where that lies near the starting structure, and from the starting structure too where the guess goes far. A few collinear magnetic orders are tried wherever a moment survives, and the relaxation keeps the starting symmetry unless such an order lowers it. All this is at 0 K, for perfectly ordered crystals, without zero-point energy, spin–orbit coupling or a Hubbard U. VASP gives the energies, forces and stresses, and our own optimiser moves the atoms and the cell, with the stress corrected for the finite cutoff."}, "structure": {"cell": {"a": 3.692}, "sites": [["Y", "1a", 0, 0, 0], ["Au", "1b", 0.5, 0.5, 0.5]], "relaxed_in": "vdW-DF2", "starting_structure": "a measured one from the Crystallography Open Database", "before_relaxation": {"space_group": "Pm-3m", "cell": {"a": 3.559}, "sites": [["Y", "1a", 0, 0, 0], ["Au", "1b", 0.5, 0.5, 0.5]]}}, "values": {"volume_Å3_per_atom": 25.16, "density_g_per_cm3": 9.43, "formation_energy_eV_per_atom": -0.966, "band_gap_eV": 0.0, "magnetic_order": "none"}, "measured": ["Measured at an unlisted temperature: a = 3.559 Å (Chao et al., Journal of Applied Physics, 1963; COD 1510318). The relaxed volume is 11.6% larger."], "notes_on_the_results": {"notes": ["Relaxed YAu: space group Pm-3m, 2 atoms in the primitive cell, 25.16 Å³ per atom, 9.43 g/cm³", "Neighbours: Y has 8 Au at 3.20 Å and 6 Y at 3.69 Å. Au has 8 Y at 3.20 Å [cube]. The shortest Au–Au distance is 3.69 Å.", "Formation energy: −0.966 eV per atom, from hcp Y (space group P6_3/mmc) and fcc Au (space group Fm-3m).", "Magnetism: no moments. No lower state came from starting with parallel or opposed spins.", "Band gap (vdW-DF2): none, so it is a metal. The density of states at the Fermi level, averaged over about 0.1 eV, is 0.59 per eV per atom."]}, "run_times": {"this_calculation": ["VASP, vdW-DF2 single point, 6 runs (light settings): from 12 s (2 atoms, 864 k-points) to 2.2 min (4 atoms, 432 k-points, spin-polarised) on 16 vCPUs, summing to 5.5 min.", "The learned potential PET-OMat, finite-difference Hessian to precondition DFT's relaxation, 2 runs (2 atoms): 8 to 9 s each on 4 vCPUs (Intel Xeon).", "VASP, vdW-DF2 relaxation, 2 runs (2 atoms, 3 steps): 51 s (11×11×11 k-mesh) and 68 s (2,000 k-points) on 16 vCPUs (AMD EPYC).", "VASP, vdW-DF2 single point with band energies (2 atoms, 864 k-points, bands at 91 k-points): 44 s on 16 vCPUs (AMD EPYC).", "Together these used 2.2 vCPU-hours."]}}